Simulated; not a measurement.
{"formula": "Nb2Ru5Ir", "space_group": "Pbam", "property": "electric field gradients and quadrupole couplings", "method": {"name": "r²SCAN", "program": "dft", "known_error": "These runs use's own PAW data, which differ from the ground state's."}, "notes": ["The gradients are for atoms at rest. Vzz is the tensor's principal value of largest size. A coupling is the size of eQVzz/h, for the isotope's tabulated quadrupole moment Q (Stone, IAEA, INDC(NDS)-0833, 2021). A site's number counts its element's sites in the structure's order.", "Spin–orbit coupling is left out, which can move the gradients at and beside Ir. In our tests it moved some heavy elements' by next to nothing, and Bi's in Bi₂Se₃ by over half."], "caution": "Some of these results are doubtful; see the notes after them.", "values": {"sites": {"Nb": {"Vzz_1e21_V_per_m2": 0.49, "asymmetry": 0.23, "isotope": "93Nb", "quadrupole_coupling_size_MHz": 3.76, "highest_NQR_line_MHz": 0.623}, "Ru1": {"Vzz_1e21_V_per_m2": 1.11, "asymmetry": 0.86, "isotope": "101Ru", "quadrupole_coupling_size_MHz": 12.3, "highest_NQR_line_MHz": 3.33}, "Ru2": {"Vzz_1e21_V_per_m2": 0.89, "asymmetry": 0.11, "isotope": "101Ru", "quadrupole_coupling_size_MHz": 9.93, "highest_NQR_line_MHz": 2.97}, "Ru3": {"Vzz_1e21_V_per_m2": null}, "Ir": {"Vzz_1e21_V_per_m2": -4.41, "asymmetry": 0.32, "Vzz_axis": "at 53° to its shortest bond (to Ru)", "isotope": "191Ir", "quadrupole_coupling_size_MHz": 87.1, "highest_NQR_line_MHz": 44.3}}}, "structure": {"cell": {"a": 5.478, "b": 10.962, "c": 3.878}, "sites": [["Nb", "4g", 0.2485, 0.1266, 0], ["Ru", "2b", 0, 0, 0.5], ["Ru", "4g", 0.2482, 0.8749, 0], ["Ru", "4h", 0.0008, 0.2512, 0.5], ["Ir", "2d", 0, 0.5, 0.5]], "relaxed_in": "r²SCAN", "starting_structure": "a calculated one from the Alexandria database"}, "ground_state": {"method": "r²SCAN", "program": "dft", "energy_above_hull_meV_per_atom": 27, "magnetic_order": "none"}, "notes_on_the_results": {"notes": ["In 10²¹ V/m², Vzz comes out as −0.63 (asymmetry 0.00) at Ru3. That isn't given as a value, since it changes much with the k-points.", "At Ir, a coarser mesh of k-points changes the gradient by 7%.", "By Löwdin's projections in the DFT code, Ir's d orbitals hold 7.86 electrons, and dxy + dx²−y² − (dxz + dyz)/2 − dz² is +0.05, with z along the axis of Vzz. These counts move charge from anions to cations, so they compare only between sites with like neighbours, and to about 0.03 electron. A positive imbalance makes Vzz more positive, but uneven p orbitals, which aren't counted, often outweigh it.", "The gradient at Ir is less sure than the known error says.", "At Nb, Ru1 and Ru2, a coarser mesh of k-points may change the gradient by up to a quarter, or by 0.04 × 10²¹ V/m² where it is small.", "Where the asymmetry is near 1, Vzz's sign and axis say little."]}, "run_times": {"this_property": ["r²SCAN single point with electric field gradients (16 atoms, 800 k-points): 2.6 min on 4 vCPUs (Intel Xeon).", "r²SCAN single point with electric field gradients on a coarser k-mesh as a check (16 atoms, 420 k-points): 2.0 min on 4 vCPUs (Intel Xeon).", "r²SCAN single point (16 atoms, 420 k-points): 32 s on 16 vCPUs (Intel Xeon).", "Together these used 27 vCPU-minutes."]}}